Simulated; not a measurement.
{"formula": "SrInSnH", "space_group": "P3m1", "property": "relaxed structure and formation energy", "method": {"name": "r²SCAN+rVV10", "program": "dft"}, "notes": ["A learned potential took the relaxation's first steps, and DFT finished it. No distortion of lower symmetry was looked for, except any that an order of spins or orbitals brings, so the crystal may be unstable against one.", "The values with spin–orbit coupling rest on a further run, with no atom moved. All the others leave it out.", "The hull is built from a list of measured and predicted phases of these elements, in the same method. Most of those were relaxed by a learned potential and then loosely by DFT, which in a few left the potential's cell as it was.", "The formation energy leaves out zero-point energy, which matters with so much hydrogen.", "The formation energy is relative to fcc Sr (ferromagnetic in r²SCAN+rVV10, unlike the real metal; the moments lower that metal by about 8 meV per Sr atom), fcc In, grey Sn and H₂ molecules.", "Our list of phases has no other structure of this formula, so none was compared.", "With spin–orbit coupling a gap in r²SCAN+rVV10 is usually too narrow, so it needn't be nearer the real one than the gap without."], "caution": "Some of these results are doubtful; see the notes after them.", "structure": {"cell": {"a": 4.653, "c": 5.185}, "sites": [["Sr", "1a", 0, 0, 0], ["In", "1b", "1/3", "2/3", 0.4262], ["Sn", "1c", "2/3", "1/3", 0.5816], ["H", "1b", "1/3", "2/3", 0.0571]], "relaxed_in": "r²SCAN+rVV10", "before_relaxation": {"source": "a calculated one, made by putting other elements into a structure from the Materials Project or the Crystallography Open Database and relaxing it with the learned potential PET-OMat", "space_group": "P3m1", "cell": {"a": 4.733, "c": 5.185}, "sites": [["Sr", "1a", 0, 0, 0], ["In", "1b", "1/3", "2/3", 0.425], ["Sn", "1c", "2/3", "1/3", 0.5862], ["H", "1b", "1/3", "2/3", 0.0532]]}}, "values": {"formation_energy_eV_per_atom": -0.506, "energy_above_hull_meV_per_atom": 0, "cohesive_energy_eV_per_atom": 3.1, "band_gap_eV": 0.66, "gap_is_direct": false, "least_direct_gap_eV": 0.98, "density_g_per_cm3": 5.5, "volume_Å3_per_atom": 24.3, "magnetic_order": "none", "formation_energy_with_spin_orbit_eV_per_atom": -0.508, "band_gap_with_spin_orbit_eV": 0.47, "least_direct_gap_with_spin_orbit_eV": 0.8, "dimensions_of_bonding": 3, "is_polar": true, "nearest_neighbours_Å": {"In–H": 1.91, "Sr–H": 2.7, "In–Sn": 2.8}, "neighbours": {"Sr": "3 H at 2.70 Å, 3 Sn at 3.45 Å and 3 In at 3.48 Å [SrH₃ trigonal plane; 3 more Sn at 4.04 Å]", "In": "1 H at 1.91 Å, 3 Sn at 2.80 Å and 3 Sr at 3.48 Å", "Sn": "3 In at 2.80 Å and 3 Sr at 3.45 Å [3 more Sr at 4.04 Å]", "H": "1 In at 1.91 Å and 3 Sr at 2.70 Å"}, "lowest_mixture_of_other_formulas": [{"formula": "SrH2", "space_group": "Pnma", "share_of_atoms": 0.375, "formation_energy_eV_per_atom": -0.687, "structure_is_from": "the Materials Project"}, {"formula": "SrInSn", "space_group": "P6_3/mmc", "share_of_atoms": 0.25, "formation_energy_eV_per_atom": -0.648, "structure_is_by_analogy": true}, {"formula": "SrIn4", "space_group": "I4/mmm", "share_of_atoms": 0.208, "formation_energy_eV_per_atom": -0.404, "structure_is_from": "the Materials Project"}, {"formula": "Sn", "share_of_atoms": 0.167}], "energy_above_that_mixture_meV_per_atom": -2}, "notes_on_the_results": {"notes": ["With a gap as narrow as this crystal's, r²SCAN+rVV10 can put the wrong valley lowest, as it does in Ge.", "Through its 3 H, Sr shares corners with 6 Sr (Sr–H–Sr 119°). That count leaves out In and Sn.", "No moments survive from a start with parallel spins.", "The band gap is indirect, from A to a point near k = (0.43, 0, 0.15). The least direct gap lies at A. Here k is in the reciprocal axes of the conventional cell.", "At its size, the gap in r²SCAN+rVV10 is typically 20 to 40% too narrow, by our tests, and can be under half the real one."], "on_the_method": {"known_error": "On compounds with a large volume per atom in our tests, it missed measured formation enthalpies by 0.06 eV per atom and volumes by 1.7% on average. Its competing phases and elements may have used any of our builds. Put on one zero, their energies agreed within 0.13 meV per atom in nine of ten, but about one magnetic run in fifty ended in another state."}}, "run_times": {"relaxation_and_ground_state": ["The learned potential PET-MAD, first guess at the structure, which DFT may not use (4 atoms): 10 s on 4 vCPUs (Intel Xeon).", "r²SCAN+rVV10 single point, 3 runs (4 atoms): from 6 s (5×5×5 k-mesh, spin-polarised) to 15 s (135 k-points) on 4 vCPUs, summing to 29 s.", "r²SCAN+rVV10 relaxation (4 atoms, 180 k-points, 7 steps): 19 s on 4 vCPUs (Intel Xeon Platinum 8375C).", "r²SCAN+rVV10 single point with band energies, 2 runs (4 atoms, 288 k-points): 5 s (bands at 14 k-points) and 9 s (bands at 132 k-points) on 4 vCPUs.", "r²SCAN+rVV10+SOC single point with band energies, 2 runs (4 atoms, 135 k-points): 12 s (bands at 9 k-points) and 27 s (with a search for the band edges over many further k-points) on 4 vCPUs (Intel Xeon).", "Together these used 7.4 vCPU-minutes."]}}